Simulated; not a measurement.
{"formula": "La4Ni2Rh", "space_group": "Fdd2", "property": "orbital make-up of the electronic states", "method": {"name": "r²SCAN, with Löwdin's projections of the states", "program": "our DFT code", "known_error": "In our tests on 61 crystals, our DFT code and VASP agreed within 0.05 eV on a centre and 1 point on a share nine times in ten, but another choice of orbitals often changes a share by 10 to 60% of itself, and typically moves a centre by 0.1 eV, or by 0.3 for an early metal's d and 0.7 for a metal's p."}, "notes": ["Our DFT code projects the states on free atoms' orbitals, made orthogonal by Löwdin's method, and our own script averages over energy, so counts and shares are approximate.", "A shell's centre is the mean energy of the middle 80% of its filled states, over all its element's atoms, and its marks are the means around their 10% and 90% points. Its count includes its share of the bonds, so a formally empty shell has one too.", "Energies are from the Fermi level, and states are counted down to −12 eV, or −17 for La 5d. A shell may have gaps between its marks, so its centre is a mean and needn't be a level. Weight in a distant band can pull a mark far out, and the centre too.", "Densities of states are of both spins, and are converged to about 5%, except beside narrow peaks and in dips. Those at the Fermi level are averaged over about 0.1 eV, so beside a steep edge they take in its tail.", "The rest of the states lies in shells that aren't named, such as most elements' outer s, or in no orbital, as between the atoms. Most metals' empty p shells aren't projected on, so their neighbours' counts and shares take in part of that weight.", "The d shell of La is wide enough to take in part of the neighbours' states, so its weight in the filled states and at the Fermi level can be too high.", "The f shell of La is empty in the free atom, so its count is mixed in from other states, and its weight in the filled states and at the Fermi level depends much on the projection."], "structure": {"cell": {"a": 12.398, "b": 12.894, "c": 8.902}, "sites": [["La", "16b", 0.0657, 0.1274, 0], ["La", "16b", 0.1199, 0.4196, 0.8575], ["Ni", "16b", 0.0668, 0.1924, 0.3033], ["Rh", "8a", 0, 0, 0.686]], "relaxed_in": "r²SCAN", "starting_structure": "a calculated one from the Alexandria database"}, "values": {"filled_shells": {"La 5d": {"electrons_per_atom": 2.2, "centre_eV": -2.03, "lower_mark_eV": -3.2, "upper_mark_eV": -0.4}, "La 4f": {"electrons_per_atom": 0.2, "centre_eV": -1.77, "lower_mark_eV": -2.9, "upper_mark_eV": -0.3}, "Ni 3d": {"electrons_per_atom": 8.9, "centre_eV": -1.96, "lower_mark_eV": -2.5, "upper_mark_eV": -1.6}, "Rh 4d": {"electrons_per_atom": 8.3, "centre_eV": -2.66, "lower_mark_eV": -3.2, "upper_mark_eV": -1.8}}, "states_at_the_fermi_level_per_eV_per_atom": 0.94, "mean_states_per_eV_per_atom_in_ranges_from_the_fermi_level": {"−1.5 to 0 eV": 0.49, "−0.3 to 0 eV": 0.52, "0 to 0.3 eV": 1.06, "0 to 1.5 eV": 1.18}, "shares_at_the_fermi_level_percent": {"La 5d": 64, "Ni 3d": 9, "La 4f": 8, "Rh 4d": 4, "the rest": 16}, "states_at_the_fermi_level_per_eV_per_atom_of_its_element": {"La 5d": 1.05, "La 4f": 0.12, "Ni 3d": 0.29, "Rh 4d": 0.27}}, "ground_state": {"method": "r²SCAN", "program": "our DFT code", "energy_above_hull_meV_per_atom": 29, "magnetic_order": "none"}, "notes_on_the_results": {"notes": ["Within 1.5 eV of the Fermi level the density of states, per eV and atom and averaged over about 0.1 eV, is highest (1.54) at +1.15 eV. Within 1.5 eV of the Fermi level it is lowest (0.076) at −1.30 eV."]}, "run_times": {"this_property": ["Our DFT code, r²SCAN single point with density of states (14 atoms, 6×6×6 k-mesh, 11×11×11 k-mesh for the density of states): 2.6 min on 16 vCPUs (AMD EPYC)."]}}